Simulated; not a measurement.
{"formula": "BeO", "space_group": "P6_3mc", "property": "an insulator's gap by self-consistent GW, the same whatever the starting functional", "method": {"name": "QSGW, starting from the crystal as relaxed in r²SCAN", "program": "VASP 6.6.1; our DFT code", "as_run": ["QSGW, by VASP on top of our DFT code's G₀W₀, on the structure that r²SCAN relaxed in our DFT code, without spin–orbit coupling or phonons. Starting from HSE06, the levels and orbitals are iterated in both G and the screening."], "by_quantity": ["band gap, least direct gap: QSGW"], "in_general": "Quasiparticle self-consistent GW iterates the levels and orbitals until they reproduce themselves, so it doesn't depend on the starting functional. Its screening lacks the attraction between electrons and holes and is too weak, so its gaps were 0.55 eV wider than measured ones on average over 154 crystals (Großmann and colleagues, 2025). Spin–orbit coupling and phonons, which both narrow gaps, are left out. Our DFT code calculates the first step and VASP the further cycles. Our own scripts extrapolate the first step in plane waves and k-points, add the cycles' change, corrected for their coarse mesh, and interpolate onto denser bands."}, "notes": ["QSGW, by VASP on top of our DFT code's G₀W₀, on the structure that r²SCAN relaxed in our DFT code, without spin–orbit coupling or phonons. Starting from HSE06, the levels and orbitals are iterated in both G and the screening."], "values": {"band_gap_by_QSGW_in_eV": 12.6, "least_direct_gap_by_QSGW_in_eV": 12.6}, "structure": {"cell": {"a": 2.69, "c": 4.37}, "sites": [["Be", "2b", "1/3", "2/3", 0], ["O", "2b", "1/3", "2/3", 0.3777]], "relaxed_in": "r²SCAN", "starting_structure": "a measured one from the Crystallography Open Database"}, "notes_on_the_results": {"notes": ["Band gap by QSGW: 12.60 eV, direct, at Γ.", "Between the two edge states HSE06 gives a gap of 9.58 eV, one step of GW from it gives 11.55 and QSGW gives 12.60."], "on_the_method": {"caveats": ["The numerical error is about ±0.14 eV, its largest part from the cycles' basis."], "uncertainty_of_the_calculation": {"band gap": "0.14 eV"}}}, "run_times": {"this_calculation": ["Our DFT code, G₀W₀@HSE06 quasiparticle energies with their ground state, 2 runs (4 atoms, 70 bands, 100 eV screening cutoff): 28 s (108 k-points) and 45 s (245 k-points) on 4 vCPUs (Intel Xeon).", "Our DFT code, G₀W₀@r²SCAN quasiparticle energies with their ground state, 4 runs (4 atoms, 18 k-points): from 2 s (70 bands, 100 eV screening cutoff) to 3.9 min (924 bands, 600 eV screening cutoff) on 4 vCPUs (Intel Xeon), summing to 5.0 min.", "Our DFT code, r²SCAN single point with band energies, 2 runs (4 atoms, 486 k-points): 1 s (bands at 37 k-points) and 1 s (bands at 5 k-points) on 4 vCPUs (Intel Xeon)."]}}